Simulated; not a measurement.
{"formula": "Na5ErMo4O16", "space_group": "I4_1/a", "property": "elastic stiffness", "method": {"name": "r²SCAN, from the stresses under strains of about 1% with the atoms relaxed, at 0 K", "program": "our DFT code", "known_error": "In our tests of r²SCAN on semiconductors and insulators without moments, the bulk modulus was typically 6% from the measured one (167 crystals), and the shear modulus 4%, mostly too high (57)."}, "notes": ["The constants are the independent ones, in Voigt's notation, with x along a and y in the plane of a and b.", "The first three moduli are a polycrystal's, as Hill's means of Reuss's and Voigt's bounds, and they give the sound speeds and the Debye temperature. The hydrostatic bulk modulus is a single crystal's, in the limit of zero pressure. The minimum conductivity is Cahill's estimate of what vibrations alone would carry in the same solid fully disordered, at high temperature, and isn't the crystal's.", "An elastically stable crystal can still have unstable vibrations.", "With 4f held in the core, any softening from those electrons' order or their response to a strain is left out. In our tests on 19 such crystals of trivalent lanthanides, eight of them elements, the bulk modulus was typically 4% from the measured one.", "The remaining notes are on the crystal's structure and ground state.", "Er is calculated as trivalent, with its 4f electrons held in the core, so their moment and levels are left out. Its PAW file is pslibrary's, regenerated with an added f projector that was set by agreement with VASP.", "The gap in r²SCAN is usually too narrow, but the 4f levels that are left out, above all Pr's and Tb's, can really lie inside a wide gap, and make the real one narrower still."], "structure": {"origin_choice": 2, "cell": {"a": 11.342, "c": 11.294}, "sites": [["Na", "4a", 0, 0.25, 0.125], ["Na", "16f", 0.12, 0.0455, 0.8444], ["Er", "4b", 0, 0.25, 0.625], ["Mo", "16f", 0.0927, 0.0678, 0.364], ["O", "16f", 0.0309, 0.3977, 0.2755], ["O", "16f", 0.061, 0.3621, 0.7875], ["O", "16f", 0.0817, 0.428, 0.5607], ["O", "16f", 0.1802, 0.4654, 0.9791]], "relaxed_in": "r²SCAN", "starting_structure": "a calculated one from the Materials Project"}, "values": {"bulk_modulus_GPa": 57.4, "shear_modulus_GPa": 24.6, "young_modulus_GPa": 64.6, "poisson_ratio": 0.31, "elastically_stable": true, "elastic_constants_GPa": {"C11": 96.3, "C12": 35.6, "C13": 41.6, "C33": 86.2, "C44": 24.8, "C66": 22.8, "C16": -7.5}, "density_g_per_cm3": 4.22, "hydrostatic_bulk_modulus_GPa": 57.4, "bulk_modulus_bounds_GPa": [57.4, 57.4], "shear_modulus_bounds_GPa": [24.1, 25.1], "universal_anisotropy_index": 0.22, "bulk_over_shear_modulus": 2.33, "young_moduli_along_x_y_z_GPa": [69.4, 69.4, 60.0], "linear_compressibilities_along_x_y_z_per_TPa": [5.64, 5.64, 6.16], "longitudinal_sound_speed_km_per_s": 4.63, "transverse_sound_speed_km_per_s": 2.42, "mean_sound_speed_km_per_s": 2.7, "debye_temperature_K": 334, "minimum_lattice_thermal_conductivity_W_per_m_K": 0.91}, "ground_state": {"method": "r²SCAN", "program": "our DFT code", "energy_above_hull_meV_per_atom": 0, "magnetic_order_without_4f_moments": "none"}, "run_times": {"this_property": ["Our DFT code, r²SCAN relaxation in a fixed cell for the elastic constants, 5 runs (52 atoms, 3×3×3 k-mesh): from 37 s (5 steps) to 80 s (6 steps) on 16 vCPUs, summing to 5.1 min."]}}